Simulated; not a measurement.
{"formula": "Pa3Ni4Si4", "space_group": "Immm", "property": "plasma frequency and Fermi velocity", "method": {"name": "r²SCAN", "program": "The DFT code and BoltzTraP2 26.3.1", "known_error": "In our tests on 28 metals, its plasma frequencies missed the measured ones by 13% in the median and were mostly too high, most of all in the magnets Fe and FeSn, at 1.7 and 2.6 times the measured."}, "notes": ["BoltzTraP2 interpolated the bands from 507 irreducible k-points. The sums over the Fermi surface are at 300 K, without spin–orbit coupling. The plasma frequency is Drude's, unscreened. All electrons are taken to have one mean free path λ, which isn't calculated. Correlations that make electrons heavier are left out.", "In reality an actinide's 5f bands are much changed by spin–orbit coupling and by correlation, which are left out, so these figures are only a rough guide wherever those bands reach the Fermi level.", "The remaining notes are on the crystal's structure and ground state.", "Few compounds of Pa have been made, so a missing competing phase is likelier than usual.", "DFT can miss strong correlation in the 5f bands of protactinium, so the real states at the Fermi level may be quite different."], "structure": {"cell": {"a": 3.957, "b": 3.957, "c": 22.921}, "sites": [["Pa", "2a", 0, 0, 0], ["Pa", "4j", 0.5, 0, 0.3507], ["Ni", "4i", 0, 0, 0.2492], ["Ni", "4j", 0.5, 0, 0.098], ["Si", "4i", 0, 0, 0.4486], ["Si", "4j", 0.5, 0, 0.1974]], "relaxed_in": "r²SCAN", "starting_structure": "a calculated one from the Alexandria database"}, "values": {"plasma_frequency_eV": 2.05, "rms_fermi_velocity_1e5_m_per_s": 1.84, "resistivity_times_mean_free_path_1e-16_ohm_m2": 23.2, "lowest_plasma_frequency_eV": 1.92, "highest_plasma_frequency_eV": 2.25, "resistivity_times_mean_free_path_along_best_axis_1e-16_ohm_m2": 19.7, "resistivity_times_mean_free_path_along_worst_axis_1e-16_ohm_m2": 25.8}, "ground_state": {"method": "r²SCAN", "program": "dft", "energy_above_hull_meV_per_atom": 0, "magnetic_order": "none"}, "notes_on_the_results": {"notes": ["The plasma frequency is 2.25 eV along b, 1.98 along a and 1.92 along c, with a root mean square of 2.05. On their own k-mesh, these sums have 0.78 states per eV and atom at the Fermi level.", "The resistivity times λ is 19.7 × 10⁻¹⁶ Ω m² along b, 25.3 along a and 25.8 along c, with a harmonic mean of 23.2."]}, "run_times": {"this_property": ["r²SCAN single point with band energies, 5 runs (11 atoms, 240 k-points): from 10 s (bands at 86 k-points) to 33 s (bands at 507 k-points) on 16 vCPUs, summing to 2.0 min.", "BoltzTraP2, band interpolation and Boltzmann transport, 3 runs (11 atoms, 8 bands): from 5 s (86 irreducible k-points) to 6 s (507 irreducible k-points) on 4 vCPUs (AMD EPYC), summing to 16 s.", "Together these used 34 vCPU-minutes."]}}